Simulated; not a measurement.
{"formula": "MnCo2AlC", "space_group": "P4/mmm", "property": "a calculation that gave no result", "of": {"calculation": "magnetocrystalline anisotropy", "settings": {"functional": "r2SCAN", "self-consistent": false}}, "method": {"name": "magnetocrystalline anisotropy, for the crystal as relaxed in r²SCAN", "program": "dft"}, "notes": ["The remaining notes are on the crystal's structure and ground state.", "r²SCAN puts the magnetic metals Cr, Fe and Co too low in energy beside many of their compounds, so one that has been made can seem unstable, most of all where that element is among its competing phases.", "r²SCAN can give a metal moments that are too large, or that the real one lacks, and can choose the wrong order."], "caution": "The crystal's structure or ground state is in some doubt; see the notes after the results.", "structure": {"cell": {"a": 3.756, "c": 3.768}, "sites": [["Mn", "1a", 0, 0, 0], ["Co", "2e", 0, 0.5, 0.5], ["Al", "1c", 0.5, 0.5, 0], ["C", "1b", 0, 0, 0.5]], "relaxed_in": "r²SCAN", "starting_structure": "a calculated one from the Alexandria database"}, "ground_state": {"method": "r²SCAN", "program": "dft", "energy_above_hull_meV_per_atom": 186, "magnetic_order": "antiferromagnetic", "kind_of_order_is_decided_in_this_method": false}, "notes_on_the_results": {"notes": ["The anisotropy is not settled, since the spins' response to spin–orbit coupling comes out unstable. An unstable response may be the method's fault, or the calculated collinear order may be no minimum.", "The remaining notes are on the crystal's structure and ground state.", "The magnetic order is undecided, since the lowest states are too close to rank with confidence.", "In its magnetic order, a distortion strains the crystal by up to 1.0% and shifts atoms by up to 0.03 Å, which is averaged out in the structure that is given."]}, "run_times": {"this_calculation": ["r²SCAN single point with force-theorem magnetic anisotropy, stopped by an error, 3 runs (10 atoms, 432 k-points, spin-polarised): 57 to 94 s each on 16 vCPUs (Intel Xeon), summing to 3.6 min."]}}